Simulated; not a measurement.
{"formula": "ZrTi4Te8", "space_group": "R-3m", "property": "orbital make-up of the electronic states", "method": {"name": "r²SCAN+rVV10, with Löwdin's projections of the states", "program": "our DFT code", "known_error": "In our tests on 61 crystals, our DFT code and VASP agreed within 0.05 eV on a centre and 1 point on a share nine times in ten, but another choice of orbitals often changes a share by 10 to 60% of itself, and typically moves a centre by 0.1 eV, or by 0.3 for an early metal's d and 0.7 for a metal's p."}, "notes": ["Our DFT code projects the states on free atoms' orbitals, made orthogonal by Löwdin's method, and our own script averages over energy, so counts and shares are approximate.", "A shell's centre is the mean energy of the middle 80% of its filled states, over all its element's atoms, and its marks are the means around their 10% and 90% points. Its count includes its share of the bonds, so a formally empty shell has one too.", "Energies are from the Fermi level, and states are counted down to −17 eV. A shell may have gaps between its marks, so its centre is a mean and needn't be a level. Weight in a distant band can pull a mark far out, and the centre too.", "Densities of states are of both spins, and are converged to about 5%, except beside narrow peaks and in dips. Those at the Fermi level are averaged over about 0.1 eV, so beside a steep edge they take in its tail.", "The rest of the states lies in shells that aren't named, such as most elements' outer s, or in no orbital, as between the atoms. Most metals' empty p shells aren't projected on, so their neighbours' counts and shares take in part of that weight.", "These states are calculated without spin–orbit coupling, which would split Te 5p.", "The remaining notes are on the crystal's structure and ground state.", "r²SCAN+rVV10 can give a metal moments that are too large, or that the real one lacks, and can choose the wrong order."], "caution": "The crystal's structure or ground state is in some doubt; see the notes after the results.", "values": {"filled_shells": {"Zr 4d": {"electrons_per_atom": 3.0, "centre_eV": -3.34, "lower_mark_eV": null, "upper_mark_eV": -0.6}, "Ti 3d": {"electrons_per_atom": 2.9, "centre_eV": -2.22, "lower_mark_eV": -5.6, "upper_mark_eV": -0.2}, "Te 5s": {"electrons_per_atom": 1.8, "centre_eV": -11.65, "lower_mark_eV": -12.5, "upper_mark_eV": -9.6}, "Te 5p": {"electrons_per_atom": 4.5, "centre_eV": -3.29, "lower_mark_eV": -5.0, "upper_mark_eV": -1.6}}, "states_at_the_fermi_level_per_eV_per_atom": 0.44, "mean_states_per_eV_per_atom_in_ranges_from_the_fermi_level": {"−1.5 to 0 eV": 0.38, "−0.3 to 0 eV": 0.59, "0 to 0.3 eV": 0.54, "0 to 1.5 eV": 1.16}, "shares_at_the_fermi_level_percent": {"Ti 3d": 69, "Te 5p": 15, "Zr 4d": 12, "Te 5s": 1, "the rest": 4}, "states_at_the_fermi_level_per_eV_per_atom_of_its_element": {"Zr 4d": 0.67, "Ti 3d": 0.99, "Te 5s": 0.005, "Te 5p": 0.1}}, "structure": {"cell": {"a": 7.811, "c": 19.954}, "sites": [["Zr", "3a", 0, 0, 0], ["Ti", "3b", 0, 0, 0.5], ["Ti", "9d", 0.5, 0, 0.5], ["Te", "6c", 0, 0, 0.2486], ["Te", "18h", 0.1621, 0.8379, 0.5835]], "relaxed_in": "r²SCAN+rVV10", "starting_structure": "a calculated one from the Alexandria database"}, "ground_state": {"method": "r²SCAN+rVV10", "program": "our DFT code", "energy_above_hull_meV_per_atom": 71, "magnetic_order": "ferromagnetic", "kind_of_order_is_decided_in_this_method": false}, "notes_on_the_results": {"notes": ["Part of Zr 4d lies far down, among the s bands, which pull its lower mark down to −8.0 eV, so that isn't given as a value.", "Within 1.5 eV of the Fermi level the density of states, per eV and atom and averaged over about 0.1 eV, is highest (1.75) at +1.10 eV. Within 1.5 eV of the Fermi level it is lowest (0.25) at −0.75 eV.", "The remaining notes are on the crystal's structure and ground state.", "The magnetic order is undecided, since the lowest states are too close to rank with confidence."]}, "run_times": {"this_property": ["Our DFT code, r²SCAN+rVV10 single point with density of states (13 atoms, 6×6×6 k-mesh, 10×10×10 k-mesh for the density of states, spin-polarised): 2.6 min on 16 vCPUs (Intel Xeon)."]}}